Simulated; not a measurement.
{"formula": "MgHf2Pd3", "space_group": "P-3m1", "property": "relaxed structure and formation energy", "method": {"name": "r²SCAN", "program": "dft", "known_error": "On alloys and other crystals with few anions or none in our tests, it missed measured formation enthalpies by 0.05 eV per atom and volumes by 1.5% on average. Its competing phases and elements may have used any of our builds. Put on one zero, their energies agreed within 0.13 meV per atom in nine of ten, but about one magnetic run in fifty ended in another state."}, "notes": ["A learned potential took the relaxation's first steps, and DFT finished it. No distortion of lower symmetry was looked for, except any that an order of spins or orbitals brings, so the crystal may be unstable against one.", "The values with spin–orbit coupling rest on a further run, with no atom moved. All the others leave it out.", "The hull is built from a list of measured and predicted phases of these elements, in the same method. Most of those were relaxed by a learned potential and then loosely by DFT, which in a few left the potential's cell as it was.", "In our tests the cohesive energies of 22 transition metals missed by 0.4 eV per atom on average, and a compound carries its elements' errors in proportion.", "The states at the Fermi level are averaged over about 0.1 eV.", "A label such as Hf1 counts that element's sites, in the structure's order.", "The formation energy is relative to hcp Mg, hcp Hf and fcc Pd (ferromagnetic in r²SCAN, unlike the real metal; the moments lower that metal by about 10 meV per Pd atom).", "Our list of phases has no other structure of this formula, so none was compared."], "values": {"formation_energy_eV_per_atom": -0.674, "energy_above_hull_meV_per_atom": 27, "cohesive_energy_eV_per_atom": 5.13, "band_gap_eV": 0.0, "states_at_fermi_level_per_eV_per_atom": 0.59, "unenhanced_sommerfeld_coefficient_mJ_per_K2_per_mol_of_atoms": 1.39, "density_g_per_cm3": 11.05, "volume_Å3_per_atom": 17.54, "magnetic_order": "none", "formation_energy_with_spin_orbit_eV_per_atom": -0.676, "band_gap_with_spin_orbit_eV": 0.0, "states_at_fermi_level_with_spin_orbit_per_eV_per_atom": 0.59, "dimensions_of_bonding": 3, "is_polar": false, "nearest_neighbours_Å": {"Hf–Pd": 2.76, "Mg–Pd": 2.76}, "neighbours": {"Mg": "8 Pd at 2.76 to 3.03 Å and 6 Hf (3 at 3.20 and 3 at 3.27 Å)", "Hf1": "8 Pd (6 at 2.81 and 2 at 2.85 Å) and 6 Mg at 3.27 Å", "Hf2": "8 Pd (6 at 2.78 and 2 at 2.82 Å) and 6 Hf at 3.35 Å", "Hf3": "8 Pd (1 at 2.76, 4 at 2.79 and 3 at 2.96 Å), 3 Mg at 3.20 Å and 3 Hf at 3.35 Å", "Pd1": "5 Hf (3 at 2.79, 1 at 2.82 and 1 at 2.85 Å) and 3 Mg at 2.84 Å", "Pd2": "7 Hf (3 at 2.78, 1 at 2.79 and 3 at 2.96 Å), 1 Mg at 3.03 Å and 3 Pd at 3.08 Å", "Pd3": "4 Hf (1 at 2.76 and 3 at 2.81 Å), 4 Mg (1 at 2.76 and 3 at 2.85 Å) and 3 Pd at 3.20 Å"}, "lowest_mixture_of_other_formulas": [{"formula": "HfPd", "space_group": "Cmcm", "share_of_atoms": 0.5, "formation_energy_eV_per_atom": -0.684, "structure_is_from": "the Materials Project"}, {"formula": "Mg2HfPd3", "space_group": "Cmmm", "share_of_atoms": 0.5, "formation_energy_eV_per_atom": -0.72, "structure_is_by_analogy": true}], "energy_above_that_mixture_meV_per_atom": 27}, "structure": {"cell": {"a": 4.629, "c": 11.347}, "sites": [["Mg", "2d", "1/3", "2/3", 0.1659], ["Hf", "1a", 0, 0, 0], ["Hf", "1b", 0, 0, 0.5], ["Hf", "2d", "1/3", "2/3", 0.6787], ["Pd", "2c", 0, 0, 0.2511], ["Pd", "2d", "1/3", "2/3", 0.4329], ["Pd", "2d", "1/3", "2/3", 0.9223]], "relaxed_in": "r²SCAN", "before_relaxation": {"source": "a calculated one from the Alexandria database", "space_group": "P-3m1", "cell": {"a": 4.657, "c": 11.39}, "sites": [["Mg", "2d", "1/3", "2/3", 0.1665], ["Hf", "1a", 0, 0, 0], ["Hf", "1b", 0, 0, 0.5], ["Hf", "2d", "1/3", "2/3", 0.6781], ["Pd", "2c", 0, 0, 0.2517], ["Pd", "2d", "1/3", "2/3", 0.4321], ["Pd", "2d", "1/3", "2/3", 0.9223]]}}, "notes_on_the_results": {"notes": ["No lower state came from starting with parallel or opposed spins."]}, "run_times": {"relaxation_and_ground_state": ["The learned potential PET-MAD, first guess at the structure, which DFT may not use (12 atoms): 8 s on 4 vCPUs (AMD EPYC).", "r²SCAN single point, 9 runs (12 atoms): from 15 s (144 k-points, light settings) to 45 s (540 k-points) on 4 vCPUs (Intel Xeon), summing to 3.5 min.", "r²SCAN single point, 2 runs (24 atoms, 72 k-points, spin-polarised, light settings): 14 to 18 s each on 16 vCPUs.", "r²SCAN relaxation (12 atoms, 243 k-points, 5 steps): 11 s on 16 vCPUs (Intel Xeon).", "r²SCAN single point with band energies (12 atoms, 243 k-points, bands at 139 k-points): 9 s on 16 vCPUs (AMD EPYC).", "r²SCAN single point with density of states (12 atoms, 144 k-points, 1,152-point k-mesh for the density of states): 14 s on 16 vCPUs (Intel Xeon).", "r²SCAN+SOC single point with density of states (12 atoms, 144 k-points, 1,152-point k-mesh for the density of states): 48 s on 16 vCPUs (Intel Xeon).", "Together these used 45 vCPU-minutes."]}}